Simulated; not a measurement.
{"formula": "Pd7Cu2Zn2", "space_group": "C2/m", "property": "orbital make-up of the electronic states", "method": {"name": "r²SCAN, with Löwdin's projections of the states", "program": "our DFT code", "known_error": "In our tests on 61 crystals, our DFT code and VASP agreed within 0.05 eV on a centre and 1 point on a share nine times in ten, but another choice of orbitals often changes a share by 10 to 60% of itself, and typically moves a centre by 0.1 eV, or by 0.3 for an early metal's d and 0.7 for a metal's p."}, "notes": ["Our DFT code projects the states on free atoms' orbitals, made orthogonal by Löwdin's method, and our own script averages over energy, so counts and shares are approximate.", "A shell's centre is the mean energy of the middle 80% of its filled states, over all its element's atoms, and its marks are the means around their 10% and 90% points. Its count includes its share of the bonds, so a formally empty shell has one too.", "In our tests against measurement (in arXiv:1505.05245 and arXiv:2007.11150), r²SCAN put the d states of Zn and Cd 1.6 to 3.2 eV too high.", "Energies are from the Fermi level, and states are counted down to −12 eV, or −17 for Zn 3d. A shell may have gaps between its marks, so its centre is a mean and needn't be a level. Weight in a distant band can pull a mark far out, and the centre too.", "Densities of states are of both spins, and are converged to about 5%, except beside narrow peaks and in dips. Those at the Fermi level are averaged over about 0.1 eV, so beside a steep edge they take in its tail.", "The rest of the states lies in shells that aren't named, such as most elements' outer s, or in no orbital, as between the atoms. Most metals' empty p shells aren't projected on, so their neighbours' counts and shares take in part of that weight."], "structure": {"cell": {"a": 6.564, "b": 7.428, "c": 6.602, "beta": 104.11}, "sites": [["Pd", "2a", 0, 0, 0], ["Pd", "4i", 0.1601, 0, 0.4178], ["Pd", "8j", 0.2193, 0.3114, 0.1922], ["Cu", "4h", 0, 0.3129, 0.5], ["Zn", "4i", 0.3935, 0, 0.1574]], "relaxed_in": "r²SCAN", "starting_structure": "a calculated one from the Alexandria database"}, "values": {"filled_shells": {"Pd 4d": {"electrons_per_atom": 9.5, "centre_eV": -2.49, "lower_mark_eV": -4.4, "upper_mark_eV": -0.7}, "Cu 3d": {"electrons_per_atom": 9.8, "centre_eV": -2.32, "lower_mark_eV": -3.8, "upper_mark_eV": -1.0}, "Zn 3d": {"electrons_per_atom": 10.0, "centre_eV": -7.18, "lower_mark_eV": -7.4, "upper_mark_eV": -6.3}}, "states_at_the_fermi_level_per_eV_per_atom": 0.4, "mean_states_per_eV_per_atom_in_ranges_from_the_fermi_level": {"−1.5 to 0 eV": 1.54, "−0.3 to 0 eV": 0.55, "0 to 0.3 eV": 0.34, "0 to 1.5 eV": 0.31}, "shares_at_the_fermi_level_percent": {"Pd 4d": 66, "Cu 3d": 6, "the rest": 28}, "states_at_the_fermi_level_per_eV_per_atom_of_its_element": {"Pd 4d": 0.42, "Cu 3d": 0.13, "Zn 3d": 0.006}}, "ground_state": {"method": "r²SCAN", "program": "our DFT code", "energy_above_hull_meV_per_atom": 88, "magnetic_order": "none"}, "notes_on_the_results": {"notes": ["Within 1.5 eV of the Fermi level the density of states, per eV and atom and averaged over about 0.1 eV, is highest (2.10) at −0.95 eV. Within 1.5 eV of the Fermi level it is lowest (0.29) at +0.95 eV."]}, "run_times": {"this_property": ["Our DFT code, r²SCAN single point with density of states (11 atoms, 384 k-points, 1,960-point k-mesh for the density of states): 79 s on 16 vCPUs (Intel Xeon)."]}}